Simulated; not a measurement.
{"formula": "MnFe3", "space_group": "I4/mmm", "property": "magnetic ground state among collinear orders", "method": {"name": "r²SCAN", "program": "dft", "known_error": "On metals of V to Ni other than oxides and halides in our tests, it told rightly whether a magnet has a net moment or is an antiferromagnet in 82 of 96, made strong magnets' net moments 14% too large on average, and gave moments to 13 of 22 that have no magnetic order. Its competing phases and elements may have used any of our builds. Put on one zero, their energies agreed within 0.13 meV per atom in nine of ten, but about one magnetic run in fifty ended in another state."}, "notes": ["The moments are spins alone, and a site's is that within a sphere whose radius is about 0.4 of its atom's shortest bond.", "A label such as Fe1 counts that element's sites, in the structure's order.", "Moments that are too large can reverse the polarisation's sign, as they do in iron.", "r²SCAN puts the magnetic metals Cr, Fe and Co too low in energy beside many of their compounds, so one that has been made can seem unstable, most of all where that element is among its competing phases.", "In our tests r²SCAN made most magnetic metals' net moments too large, a few by over half. A weak moment can be several times too large, and even a large one may not be real."], "caution": "Some of these results are doubtful; see the notes after them.", "structure": {"cell": {"a": 4.118, "c": 11.878}, "sites": [["Mn", "4e", 0, 0, 0.1249], ["Fe", "4c", 0, 0.5, 0], ["Fe", "4d", 0, 0.5, 0.25], ["Fe", "4e", 0, 0, 0.3729]], "relaxed_in": "r²SCAN", "starting_structure": "a calculated one from the Alexandria database"}, "values": {"magnetic_order": "ferromagnetic", "kind_of_order_is_decided_in_this_method": true, "net_moment_μB_per_formula_unit": 11.72, "magnetisation_T": 2.71, "site_moments_μB": {"Mn": 3.46, "Fe1": 2.99, "Fe2": 2.92, "Fe3": 2.83}, "spin_polarisation_at_fermi_level_percent": -62, "list_of_orders": [{"order": "parallel spins", "energy_meV_per_magnetic_atom": 0}, {"order": "spins opposed in none of the Fe2–Fe3 pairs at 2.52 Å, half of the Fe1–Mn pairs at 2.54 Å and half of the Fe2–Mn pairs at 2.54 Å", "energy_meV_per_magnetic_atom": 22}, {"order": "spins opposed in 1/4 of the Fe2–Fe3 pairs at 2.52 Å, 1/4 of the Fe1–Mn pairs at 2.54 Å and 1/4 of the Fe2–Mn pairs at 2.54 Å", "energy_meV_per_magnetic_atom": 69}, {"order": "Fe opposed to Mn (spins opposed in none of the Fe2–Fe3 pairs at 2.52 Å, all of the Fe1–Mn pairs at 2.54 Å and all of the Fe2–Mn pairs at 2.54 Å)", "energy_meV_per_magnetic_atom": 84}, {"order": "spins opposed in all of the Fe2–Fe3 pairs at 2.52 Å, none of the Fe1–Mn pairs at 2.54 Å and all of the Fe2–Mn pairs at 2.54 Å", "energy_meV_per_magnetic_atom": 181}]}, "ground_state": {"method": "r²SCAN", "program": "dft", "energy_above_hull_meV_per_atom": 121}, "notes_on_the_results": {"notes": ["By their coarse meshes of k-points, the list's energies can be several meV off.", "The polarisation is averaged over about 0.1 eV, and is negative since it favours the minority spin.", "The crystal's relaxation moved far from the starting structure.", "Another structure of this formula, one from the Materials Project in space group P4/mmm, lies 42 meV per atom below the crystal.", "This is the lowest state found from 31 collinear starts. The list's distances and energies, per Mn or Fe atom, are from rougher runs with fewer k-points, on the structure relaxed from parallel spins. With the two compared states relaxed and with the full k-points, the best other state lies 6.0 meV per Mn or Fe atom higher. That state (spins opposed in none of the Fe2–Fe3 pairs at 2.52 Å, half of Fe1–Mn at 2.54 Å and half of Fe2–Mn at 2.54 Å) ends in a cell of another shape, which differs from this one by a strain of up to 10%, so the difference isn't a coupling of the spins alone. The list leaves out further states, from +92 up.", "A start with parallel spins that is relaxed from the best other state's structure reaches no clearly lower form."]}}